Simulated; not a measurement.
{"material": "amorphous Sc₂O₃", "nominal_atomic_percent": {"O": 60.0, "Sc": 40.0}, "how_its_cells_were_made": "The learned potential PET-MAD-S 1.6 cooled 6 melts of about 100 atoms (starting temperature 3000 to 3700 K) at 81 to 620 K/ps, with its pressure corrected to DFT's, to 45% of their starting temperature, and then to 300 K in a few ps. VASP, in r²SCAN+rVV10 without spin, then relaxed each glass's atoms and volume at 0 K. Springs kept the hot anions from pairing. So fast a quench leaves more disorder than a real glass has, and the composition may really crystallise or unmix.", "cell": "Number 6 of 6. One cell's values scatter about the glass's.", "atoms_in_the_cell": {"O": 60, "Sc": 40}, "structure": {"method": "A learned potential's quench, last relaxed in r²SCAN+rVV10 by our DFT code.", "cubic_cell_side_angstrom": 10.628, "positions_angstrom": {"O": [[2.48, 4.7, 4.2], [8.86, 8.81, 3.23], [8.6, 2.78, 8.77], [10.5, 6.73, 1.75], [8.04, 10.58, 8.97], [1.33, 4.36, 1.6], [4.42, 3.04, 5.01], [7.51, 4.36, 4.85], [7.19, 1.59, 0.52], [6.46, 10.02, 6.81], [6.67, 10.18, 2.1], [3.33, 8.07, 5.04], [1.8, 1.9, 4.02], [9.25, 2.36, 6.3], [3.51, 4.7, 9.53], [7.91, 6.18, 2.42], [6.42, 2.65, 7.23], [8.78, 5.51, 9.83], [0.08, 4.65, 7.23], [1.07, 1.42, 6.77], [6.82, 2.81, 2.83], [4.42, 1.56, 2.42], [6.07, 6.86, 9.47], [0.1, 8.95, 10.07], [5.59, 7.61, 6.97], [7.95, 8.3, 0.6], [9.4, 3.4, 1.3], [8.53, 8.04, 8.25], [9.34, 0.19, 1.05], [8.11, 7.32, 5.3], [4.08, 1.2, 7.51], [3.32, 7.3, 10.11], [5.33, 4.96, 7.41], [1.18, 9.48, 1.91], [2.98, 6.75, 2.14], [0.89, 3.57, 9.64], [3.8, 0.17, 4.92], [1.49, 1.76, 1.3], [0.74, 6.3, 9.43], [5.1, 5.87, 4.66], [10.53, 0.96, 9.27], [5.57, 9.74, 9.75], [0.41, 8.18, 7.49], [10.01, 4.59, 3.8], [9.13, 10.34, 6.41], [2.51, 9.92, 10.22], [0.57, 6.96, 4.55], [5.92, 8.73, 4.22], [3.82, 9.39, 2.59], [2.86, 3.55, 7.11], [6.99, 0.76, 4.52], [2.72, 6.35, 7.16], [8.18, 5.33, 7.19], [1.02, 9.89, 4.87], [6.29, 4.42, 10.61], [3.98, 4.01, 1.54], [3.28, 9.09, 7.77], [5.56, 7.02, 1.67], [9.65, 1.62, 3.59], [4.17, 2.06, 10.06]], "Sc": [[8.18, 4.28, 2.85], [6.68, 8.63, 8.4], [3.65, 4.99, 5.76], [5.21, 0.02, 3.42], [1.79, 8.18, 9.0], [0.82, 0.17, 0.27], [4.26, 5.82, 0.62], [9.9, 8.67, 1.34], [2.52, 3.19, 0.22], [7.25, 6.32, 0.32], [0.33, 2.82, 2.66], [4.52, 9.28, 6.19], [2.21, 10.51, 3.45], [7.02, 8.21, 2.48], [9.77, 9.63, 8.34], [5.55, 2.7, 1.02], [1.51, 8.13, 5.8], [6.37, 2.71, 5.0], [3.98, 0.07, 9.13], [3.38, 3.09, 3.28], [10.44, 0.85, 5.33], [4.5, 3.1, 8.21], [10.61, 2.57, 8.0], [9.38, 6.93, 3.8], [1.81, 4.95, 8.3], [9.35, 4.26, 5.78], [2.86, 8.56, 1.12], [7.68, 9.35, 5.3], [4.43, 6.6, 8.33], [7.29, 4.3, 8.64], [9.68, 6.44, 8.16], [6.63, 6.08, 5.96], [1.39, 5.86, 3.02], [2.88, 1.73, 6.02], [7.74, 1.14, 7.35], [10.53, 5.15, 0.29], [4.39, 7.37, 3.55], [8.0, 1.06, 2.63], [9.04, 1.94, 10.5], [7.2, 10.22, 0.15]]}}, "density": {"method": "The volume that VASP's r²SCAN+rVV10 gave after the learned potential's quench.", "known_error": "It was 4% from the measured density (root mean square) in 45 oxide glasses and dense films.", "g_per_cm3": 3.81}, "thermal_conductivity": {"method": "Calculated by the harmonic theory of Allen and Feldman, in r²SCAN+rVV10 without spin, by our plane-wave PAW DFT code. That relaxed the cell's atoms again at its volume, to 0.003 eV/Å, and found its force constants by perturbation theory, at 500 eV and Γ. They were interpolated to 4×4×4 wavevectors, with the long-ranged forces of the Born charges. A mode's diffusivity sums its couplings to the others by the heat flux, and we gave that sum's delta function a Gaussian's standard deviation of 1.2 meV, which is four spacings of the lower half of the modes. The modes have Bose–Einstein statistics, and the structure is frozen at every temperature. Anharmonicity, the long free paths of sound waves, any electrons' heat and a film's interfaces are left out.", "known_error": "It usually reads low, and it failed its check on films. For about 55 bulk oxide glasses at room temperature, it gave a median 0.8 of the measured value, and 0.65 to 1.1 for eight in ten. About a quarter of those were measured as diffusivities, which we multiplied by our own heat capacities. For 19 oxide and nitride films the median was 0.8 too, but that range was 0.5 to 1.6, and it predicted the changes between one laboratory's films no better than assuming none. In–Zn and In–Ga–Zn oxides read 0.45 to 0.75, and no oxide of Hf or Zr could be checked. Other temperatures are nearly unchecked, and the cold values can be much lower still, as Si₃N₄'s was at 100 K.", "at_300_k_w_per_m_k": 1.33, "along_x_y_and_z_at_300_k_w_per_m_k": [1.37, 1.25, 1.36], "by_temperature_w_per_m_k": {"100 K": 0.594, "150 K": 0.892, "200 K": 1.1, "250 K": 1.24, "300 K": 1.33, "400 K": 1.44, "500 K": 1.5, "600 K": 1.54}}, "dielectric_response": {"method": "Perturbation theory in r²SCAN+rVV10 by our DFT code, on a shifted 2×2×2 mesh, with the ions' part from the harmonic modes at Γ. One soft mode can dominate that part in a cell.", "known_error": "These weren't themselves checked against measurements. In 356 oxide cells both constants were a median 2% above those of a method in VASP, whose static constant erred by about 25% against measured oxides. That one was 1.6 to 1.8 times too high for five of nine films with much La or Zr, and only 0.4 to 0.6 of the four highest measured constants, those of Nb₂O₅, SrTa₂O₆, LaLuO₃ and a bismuth borate.", "electronic_dielectric_constant": 4.35, "static_dielectric_constant": 21.4, "mean_born_charges_e": {"O": -2.51, "Sc": 3.76}}, "notes_on_the_results": {"remarks": ["5 of the 6 melts showed Bragg peaks at first, and ended amorphous only when cooled again, faster."]}, "run_times": ["r²SCAN+rVV10 relaxation, perturbation theory with a field and Allen–Feldman sums in our DFT code (100 atoms): 626 s on 16 vCPUs (AMD EPYC)."]}